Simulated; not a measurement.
{"formula": "NbCo3", "space_group": "Pm-3m", "property": "magnetic ground state among collinear orders", "method": {"name": "r²SCAN", "program": "dft", "known_error": "On metals of V to Ni other than oxides and halides in our tests, it told rightly whether a magnet has a net moment or is an antiferromagnet in 82 of 96, made strong magnets' net moments 14% too large on average, and gave moments to 13 of 22 that have no magnetic order. Its competing phases and elements may have used any of our builds. Put on one zero, their energies agreed within 0.13 meV per atom in nine of ten, but about one magnetic run in fifty ended in another state."}, "notes": ["The moments are spins alone, and a site's is that within a sphere whose radius is about 0.4 of its atom's shortest bond.", "Moments that are too large can reverse the polarisation's sign, as they do in iron.", "r²SCAN puts the magnetic metals Cr, Fe and Co too low in energy beside many of their compounds, so one that has been made can seem unstable, most of all where that element is among its competing phases.", "In our tests r²SCAN made most magnetic metals' net moments too large, a few by over half. A weak moment can be several times too large, and even a large one may not be real."], "caution": "Some of these results are doubtful; see the notes after them.", "structure": {"cell": {"a": 3.622}, "sites": [["Nb", "1a", 0, 0, 0], ["Co", "3c", 0, 0.5, 0.5]], "relaxed_in": "r²SCAN", "starting_structure": "a calculated one from the Materials Project"}, "values": {"magnetic_order": "ferromagnetic", "kind_of_order_is_decided_in_this_method": true, "net_moment_μB_per_formula_unit": 1.79, "magnetisation_T": 0.44, "site_moments_μB": {"Nb": -0.35, "Co": 0.85}, "spin_polarisation_at_fermi_level_percent": -91, "list_of_orders": [{"order": "parallel spins", "energy_meV_per_magnetic_atom": 0}, {"order": "spins opposed in 1/4 of the Co–Co pairs at 2.56 Å (0.1 μB on Nb)", "energy_meV_per_magnetic_atom": 13.7}, {"order": "spins opposed in 1/3 of the Co–Co pairs at 2.56 Å (no moment on Nb)", "energy_meV_per_magnetic_atom": 27}]}, "measured": ["Measured on Co3Nb (C15, Fd-3m): saturation moment per atom 0.128 μB."], "ground_state": {"method": "r²SCAN", "program": "dft", "energy_above_hull_meV_per_atom": 61}, "notes_on_the_results": {"notes": ["By their coarse meshes of k-points, the list's energies can be several meV off.", "The polarisation is averaged over about 0.1 eV, and is negative since it favours the minority spin.", "Another structure of this formula, one from the Materials Project in space group P6_3mc, lies 32 meV per atom below the crystal.", "The opposed moments on Nb are too small to count in the order's name, and over 0.5 μB they would make it ferrimagnetic.", "This is the lowest state found from ten collinear starts. The list's distances and energies, per Co, are from rougher runs with fewer k-points, on the structure relaxed from parallel spins. With the two compared states relaxed and with the full k-points, the best other state of short period (spins opposed in 1/3 of the Co–Co pairs at 2.56 Å) lies 24 meV per Co higher. An order that turns over less often, as with two layers up and two down, or unevenly, as with one spin in four, lies closer to parallel spins, at +13.1 meV per Co with the full k-points, but isn't counted as the best other state. The list leaves out further states, from +36 up."]}}